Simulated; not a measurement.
{"material": "amorphous B₀.₉P₀.₁O₁.₆ on Si", "family": "amorphous insulators on silicon, germanium and other cubic channels", "design": {"channel": "Si", "host": "B", "guest": "P", "share": 0.1, "nitrogen": 0}, "what": "one cell of amorphous B₀.₉P₀.₁O₁.₆", "formula": "B45O80P5", "method": "Quenched from the melt with the learned potential PET-MAD, which also gave the vibrations, and relaxed with its cell in r²SCAN (our DFT code). The gap with vibrations is from one snapshot, so its difference from the gap at rest is noisy. A gap is at Γ. It passes over one filled level for every 20 anions, and up to as many empty ones that are spread over fewer than ten atoms. The optical permittivity is from r²SCAN in VASP.", "check_against_measurements": {"summary": "This method failed its check, against internal photoemission from one group on 12 channels and photoemission from seven groups on silicon. Between channels, a change in the insulator's conduction edge over the channel's valence edge was 0.68 eV off (root mean square), where 0.5 was allowed and predicting no change gives 0.70. A change of insulator was 0.69 eV off for electrons, against 0.64, and 0.87 for holes, against 0.92. Without silica, both were about twice as far off as predicting no change. Against internal photoemission, the conduction edges of insulators other than silica lay 0.5 eV too low on silicon, on average, and 0.5 eV too high on germanium. Barriers for holes were 0.7 eV too high on average, and Al₂O₃'s and HfO₂'s on silicon 0.9 to 2.3 eV too high. Nine of the alloy channels weren't compared, SiGe among them. The channel's gap, which the barrier for electrons subtracts, is unchecked, as are the density, the permittivity and the bonds.", "properties": {}}, "caveats": ["By our own rule, a cell is partly crystallised if its cations' strongest Bragg peak is over half a perfect crystal's. Glassy ones have 0.15 to 0.4 of it, and some lie between.", "The hybrid's gaps of these glasses can miss those of real films by about 2 eV either way. Silica's is 9.9 eV against a measured 8.9 (Afanas'ev and Stesmans, 2000)."], "quench_ps": 14.4, "partly_crystallised": false, "density_g_cm3": 1.678, "optical_permittivity_zz": 2.024, "gap_ev": {"r2scan": 6.334, "hse06": 7.389, "dielectric_dependent_pbe0": 10.617, "dielectric_dependent_pbe0_with_vibrations": 10.19}, "cations": {"B": {"anions_around": 3.044, "median_bond_angstrom": 1.368}, "P": {"anions_around": 4.0, "median_bond_angstrom": 1.558}}, "largest_force_left_ev_angstrom": 0.849, "structure_from_learned_potential": {"lattice_angstrom": [[12.267, 0.0, 0.0], [0.0, 12.267, 0.0], [0.0, 0.0, 12.267]], "sites_fractional": [["B", 0.472, 0.6545, 0.2467], ["B", 0.7714, 0.2917, 0.0587], ["B", 0.7242, 0.0054, 0.5211], ["O", 0.2498, 0.314, 0.1866], ["O", 0.0825, 0.4872, 0.5759], ["B", 0.8155, 0.1649, 0.9043], ["B", 0.2753, 0.7119, 0.0105], ["B", 0.9554, 0.8932, 0.237], ["O", 0.9876, 0.6612, 0.6112], ["O", 0.0342, 0.9681, 0.2687], ["O", 0.618, 0.0323, 0.4985], ["B", 0.3395, 0.7837, 0.2974], ["O", 0.6079, 0.322, 0.432], ["O", 0.527, 0.4207, 0.2897], ["O", 0.5921, 0.8245, 0.6296], ["O", 0.956, 0.146, 0.6351], ["O", 0.8217, 0.7163, 0.1219], ["B", 0.2918, 0.671, 0.4707], ["B", 0.5749, 0.3027, 0.7093], ["O", 0.0449, 0.5775, 0.7548], ["B", 0.2354, 0.528, 0.9666], ["O", 0.1907, 0.1133, 0.0581], ["O", 0.6626, 0.142, 0.2731], ["O", 0.0967, 0.0879, 0.4122], ["O", 0.136, 0.5823, 0.2382], ["B", 0.2071, 0.0865, 0.4263], ["O", 0.6302, 0.7542, 0.8043], ["O", 0.8528, 0.3071, 0.3447], ["O", 0.5821, 0.2516, 0.8063], ["P", 0.3138, 0.0951, 0.0683], ["O", 0.3322, 0.4693, 0.742], ["O", 0.3686, 0.3478, 0.5705], ["O", 0.1808, 0.5169, 0.0637], ["B", 0.0414, 0.5637, 0.6408], ["O", 0.3326, 0.0151, 0.1626], ["O", 0.4321, 0.5422, 0.5883], ["B", 0.9263, 0.0116, 0.8288], ["O", 0.4541, 0.2006, 0.2795], ["O", 0.2765, 0.2921, 0.7848], ["B", 0.5851, 0.4191, 0.3839], ["B", 0.9987, 0.6773, 0.7231], ["O", 0.9297, 0.0067, 0.4267], ["P", 0.6804, 0.1103, 0.1413], ["B", 0.2808, 0.3991, 0.8126], ["O", 0.9849, 0.9355, 0.8887], ["O", 0.7694, 0.442, 0.2341], ["O", 0.6197, 0.2633, 0.6173], ["B", 0.35, 0.3011, 0.1408], ["B", 0.4442, 0.8079, 0.9593], ["B", 0.9041, 0.7756, 0.0795], ["O", 0.9666, 0.8461, 0.1381], ["B", 0.2101, 0.2042, 0.7986], ["O", 0.6923, 0.5753, 0.1165], ["B", 0.1405, 0.5163, 0.4833], ["O", 0.5134, 0.721, 0.958], ["B", 0.2983, 0.9896, 0.2696], ["O", 0.9322, 0.7576, 0.9717], ["O", 0.6691, 0.2147, 0.0752], ["B", 0.1943, 0.1546, 0.6108], ["O", 0.6124, 0.6872, 0.5009], ["O", 0.1045, 0.2857, 0.057], ["O", 0.1193, 0.2327, 0.5855], ["O", 0.2125, 0.1274, 0.7176], ["P", 0.0162, 0.8128, 0.8926], ["O", 0.5284, 0.0908, 0.8878], ["B", 0.8187, 0.3408, 0.2448], ["O", 0.4764, 0.6891, 0.7066], ["B", 0.4647, 0.0121, 0.926], ["B", 0.8554, 0.9282, 0.3981], ["O", 0.8934, 0.9904, 0.7252], ["B", 0.6131, 0.1554, 0.8531], ["B", 0.4214, 0.6505, 0.6186], ["O", 0.7059, 0.7028, 0.9694], ["O", 0.7311, 0.4009, 0.0476], ["O", 0.2384, 0.4341, 0.9075], ["O", 0.4228, 0.3828, 0.1346], ["O", 0.7177, 0.1229, 0.8648], ["O", 0.9751, 0.7687, 0.7783], ["O", 0.5179, 0.4016, 0.7083], ["O", 0.2188, 0.701, 0.1084], ["B", 0.6677, 0.3008, 0.5238], ["O", 0.5414, 0.8595, 0.4447], ["O", 0.9637, 0.2844, 0.494], ["O", 0.2201, 0.5923, 0.4999], ["O", 0.4366, 0.5646, 0.1914], ["O", 0.7638, 0.0284, 0.1204], ["P", 0.4098, 0.4302, 0.6454], ["B", 0.022, 0.0216, 0.3659], ["O", 0.2972, 0.7071, 0.3673], ["O", 0.5545, 0.6535, 0.3197], ["B", 0.7319, 0.4709, 0.1317], ["B", 0.5662, 0.7558, 0.7147], ["B", 0.5829, 0.7918, 0.5234], ["O", 0.4893, 0.9055, 0.9235], ["O", 0.5532, 0.0651, 0.1463], ["O", 0.3606, 0.7138, 0.5504], ["B", 0.5578, 0.9674, 0.4313], ["B", 0.5953, 0.617, 0.4156], ["O", 0.8338, 0.2749, 0.1582], ["O", 0.7781, 0.3083, 0.5268], ["O", 0.0794, 0.3958, 0.2148], ["O", 0.4205, 0.7535, 0.2284], ["O", 0.7829, 0.0686, 0.5881], ["O", 0.6195, 0.5114, 0.4369], ["O", 0.8265, 0.2547, 0.9641], ["O", 0.5099, 0.0118, 0.3391], ["O", 0.2712, 0.0713, 0.3364], ["B", 0.1775, 0.6016, 0.1366], ["B", 0.8778, 0.0691, 0.6465], ["O", 0.1133, 0.4657, 0.3895], ["O", 0.2839, 0.6238, 0.9401], ["B", 0.1439, 0.2024, 0.998], ["O", 0.9084, 0.1071, 0.8801], ["O", 0.3592, 0.0419, 0.9656], ["B", 0.1443, 0.3331, 0.1512], ["O", 0.2488, 0.1013, 0.5279], ["B", 0.1112, 0.481, 0.2802], ["B", 0.7378, 0.6633, 0.0685], ["B", 0.8617, 0.3013, 0.4532], ["B", 0.0095, 0.2206, 0.5704], ["O", 0.7649, 0.9181, 0.461], ["O", 0.8719, 0.8664, 0.3072], ["O", 0.3407, 0.8013, 0.996], ["O", 0.1461, 0.1916, 0.889], ["O", 0.1308, 0.7917, 0.9161], ["B", 0.6154, 0.724, 0.9106], ["O", 0.2942, 0.885, 0.3012], ["B", 0.4636, 0.4569, 0.208], ["O", 0.3715, 0.2065, 0.0772], ["P", 0.5346, 0.1146, 0.2679]]}, "structure_after_r2scan": {"lattice_angstrom": [[13.715, -0.224, -0.474], [-0.224, 12.147, 0.299], [-0.474, 0.299, 11.44]], "sites_fractional": [["B", 0.4681, 0.64, 0.2658], ["B", 0.7295, 0.2312, 0.047], ["B", 0.7629, 0.0118, 0.5023], ["O", 0.2811, 0.2896, 0.2221], ["O", 0.0233, 0.6263, 0.4659], ["B", 0.735, 0.1265, 0.8646], ["B", 0.2985, 0.7178, 0.9675], ["B", 0.9483, 0.8138, 0.2617], ["O", 0.896, 0.7214, 0.5581], ["O", 0.0352, 0.8653, 0.3026], ["O", 0.6674, 0.0411, 0.5057], ["B", 0.3428, 0.7564, 0.3205], ["O", 0.6575, 0.3408, 0.4692], ["O", 0.5508, 0.4019, 0.315], ["O", 0.6472, 0.8129, 0.6631], ["O", 0.9976, 0.1321, 0.6085], ["O", 0.8042, 0.6432, 0.143], ["B", 0.2863, 0.6878, 0.5209], ["B", 0.6123, 0.3496, 0.7114], ["O", 0.0048, 0.6461, 0.6795], ["B", 0.3015, 0.5236, 0.962], ["O", 0.2019, 0.1229, 0.0424], ["O", 0.616, 0.1711, 0.2932], ["O", 0.1136, 0.9883, 0.4413], ["O", 0.1826, 0.599, 0.2162], ["B", 0.2017, 0.038, 0.4239], ["O", 0.6332, 0.7715, 0.862], ["O", 0.8313, 0.2886, 0.3447], ["O", 0.5543, 0.2853, 0.7792], ["P", 0.3084, 0.0877, 0.0622], ["O", 0.4145, 0.4783, 0.7533], ["O", 0.4311, 0.4173, 0.5398], ["O", 0.256, 0.5147, 0.0647], ["B", 0.9806, 0.659, 0.5583], ["O", 0.3134, 0.9861, 0.1494], ["O", 0.4798, 0.6092, 0.6085], ["B", 0.8559, 0.9931, 0.7927], ["O", 0.4251, 0.1957, 0.2999], ["O", 0.31, 0.3179, 0.7475], ["B", 0.6188, 0.4265, 0.4027], ["B", 0.921, 0.7085, 0.6797], ["O", 0.9513, 0.9377, 0.4539], ["P", 0.6345, 0.0877, 0.1837], ["B", 0.3472, 0.407, 0.8036], ["O", 0.8601, 0.9117, 0.882], ["O", 0.7548, 0.4075, 0.2004], ["O", 0.6974, 0.3179, 0.6734], ["B", 0.3752, 0.2669, 0.1922], ["B", 0.4354, 0.8415, 0.9353], ["B", 0.8725, 0.7119, 0.0966], ["O", 0.948, 0.7614, 0.16], ["B", 0.2389, 0.2407, 0.7758], ["O", 0.6774, 0.5261, 0.0547], ["B", 0.1203, 0.6005, 0.4589], ["O", 0.501, 0.7701, 0.9882], ["B", 0.2831, 0.9567, 0.2615], ["O", 0.8654, 0.7269, 0.9759], ["O", 0.6319, 0.1586, 0.0716], ["B", 0.1984, 0.1604, 0.5817], ["O", 0.6573, 0.7032, 0.5031], ["O", 0.1579, 0.3078, 0.061], ["O", 0.1288, 0.2282, 0.5283], ["O", 0.2194, 0.1597, 0.6999], ["P", 0.919, 0.8021, 0.8839], ["O", 0.4664, 0.1372, 0.852], ["B", 0.7921, 0.3055, 0.2338], ["O", 0.4885, 0.7613, 0.731], ["B", 0.4298, 0.0415, 0.8955], ["B", 0.8652, 0.8858, 0.4136], ["O", 0.9122, 0.9869, 0.701], ["B", 0.5568, 0.1781, 0.8228], ["B", 0.434, 0.6965, 0.6556], ["O", 0.6565, 0.716, 0.0608], ["O", 0.6977, 0.3406, 0.0136], ["O", 0.318, 0.4285, 0.9106], ["O", 0.4342, 0.359, 0.1637], ["O", 0.636, 0.116, 0.8333], ["O", 0.8743, 0.749, 0.7659], ["O", 0.5807, 0.4557, 0.6804], ["O", 0.2365, 0.7089, 0.0557], ["B", 0.7269, 0.3309, 0.561], ["O", 0.5707, 0.8736, 0.4797], ["O", 0.9723, 0.2873, 0.4704], ["O", 0.1895, 0.659, 0.5239], ["O", 0.4552, 0.5442, 0.2098], ["O", 0.7018, 0.0001, 0.2174], ["P", 0.4715, 0.4813, 0.6377], ["B", 0.0349, 0.9299, 0.3968], ["O", 0.3325, 0.6914, 0.4199], ["O", 0.5431, 0.6689, 0.3435], ["B", 0.7107, 0.4226, 0.0886], ["B", 0.5895, 0.7807, 0.7518], ["B", 0.6272, 0.7965, 0.5456], ["O", 0.47, 0.9426, 0.8918], ["O", 0.5174, 0.0467, 0.1979], ["O", 0.3371, 0.716, 0.624], ["B", 0.5855, 0.9833, 0.4707], ["B", 0.6168, 0.6331, 0.4211], ["O", 0.7874, 0.2232, 0.158], ["O", 0.824, 0.3247, 0.5481], ["O", 0.1473, 0.4033, 0.2332], ["O", 0.3987, 0.7199, 0.2389], ["O", 0.8338, 0.0864, 0.5374], ["O", 0.6525, 0.5302, 0.4302], ["O", 0.774, 0.1796, 0.9569], ["O", 0.5062, 0.0454, 0.4188], ["O", 0.2436, 0.0357, 0.3188], ["B", 0.224, 0.6077, 0.1119], ["B", 0.9152, 0.0684, 0.6127], ["O", 0.139, 0.5153, 0.3932], ["O", 0.3244, 0.6255, 0.9132], ["B", 0.1825, 0.2306, 0.9901], ["O", 0.7947, 0.0766, 0.7939], ["O", 0.3398, 0.0469, 0.9472], ["B", 0.1989, 0.3353, 0.171], ["O", 0.247, 0.0943, 0.5133], ["B", 0.1575, 0.5032, 0.2797], ["B", 0.7131, 0.6268, 0.0854], ["B", 0.8732, 0.2998, 0.4532], ["B", 0.0301, 0.2172, 0.536], ["O", 0.7799, 0.9119, 0.4591], ["O", 0.8648, 0.821, 0.3195], ["O", 0.3382, 0.8181, 0.935], ["O", 0.1889, 0.2449, 0.8741], ["O", 0.0252, 0.8111, 0.8972], ["B", 0.5959, 0.7525, 0.9694], ["O", 0.2976, 0.8557, 0.312], ["B", 0.4811, 0.4358, 0.2317], ["O", 0.3743, 0.1866, 0.0941], ["P", 0.5095, 0.1214, 0.3072]]}, "run_times": ["r²SCAN and HSE06 on the channel's crystal in our DFT code (8 atoms): 26 s on 16 vCPUs (Intel Xeon).", "melt, quench and vibrations of the glass with PET-MAD, 6 runs (130 atoms): 2,866 to 3,003 s each on 4 vCPUs (AMD EPYC).", "r²SCAN relaxation of the glass in our DFT code, with no result: 2,467 s on 16 vCPUs (Intel Xeon).", "r²SCAN relaxation of the glass in our DFT code, 5 runs (130 atoms): 525 to 730 s each on 16 vCPUs (AMD EPYC, Intel Xeon).", "levels of the glass in our DFT code, once with HSE06 and twice with dielectric-dependent PBE0, 5 runs (130 atoms): 299 to 601 s each on 16 vCPUs (AMD EPYC, Intel Xeon).", "melt and quench of the insulator on the channel with PET-MAD, 10 runs (244 atoms): 558 to 1,752 s each on 16 vCPUs (AMD EPYC, Intel Xeon).", "r²SCAN relaxation of the stack in our DFT code, 10 runs (244 atoms): 106 to 374 s each on 16 vCPUs (AMD EPYC, Intel Xeon)."]}